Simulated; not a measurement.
{"formula": "YIn(AsO4)2", "space_group": "I-4m2", "property": "orbital make-up of the electronic states", "method": {"name": "r²SCAN, with Löwdin's projections of the states", "program": "our DFT code", "known_error": "In our tests on 61 crystals, our DFT code and VASP agreed within 0.05 eV on a centre and 1 point on a share nine times in ten, but another choice of orbitals often changes a share by 10 to 60% of itself, and typically moves a centre by 0.1 eV, or by 0.3 for an early metal's d and 0.7 for a metal's p."}, "notes": ["Our DFT code projects the states on free atoms' orbitals, made orthogonal by Löwdin's method, and our own script averages over energy, so counts and shares are approximate.", "A shell's centre is the mean energy of the middle 80% of its filled states, over all its element's atoms, and its marks are the means around their 10% and 90% points. Its count includes its share of the bonds, so a formally empty shell has one too.", "What a shell has below the lowest energy that is counted, as in the 2s bands of N, O and F, is left out, so its count can be short.", "Energies are from the valence-band top, and states are counted down to −12 eV, or −17 for In 5s and As 4s. A shell may have gaps between its marks, so its centre is a mean and needn't be a level. Weight in a distant band can pull a mark far out, and the centre too.", "The shares of the highest filled and the lowest empty state are means over any states that are degenerate with them. Those within 0.3 eV can differ, since a flatter band nearby can outweigh that state.", "The rest of the states lies in shells that aren't named, such as most elements' outer s, or in no orbital, as between the atoms. Most metals' empty p shells aren't projected on, so their neighbours' counts and shares take in part of that weight.", "The d shell of Y is wide enough to take in part of the neighbours' states, so its weight in the filled states can be too high.", "These states are calculated without spin–orbit coupling, which would split In 5p.", "The remaining notes are on the crystal's structure and ground state.", "The gap in r²SCAN is typically 20 to 30% too narrow, by our tests."], "structure": {"cell": {"a": 6.975, "c": 6.228}, "sites": [["Y", "2a", 0, 0, 0], ["In", "2c", 0, 0.5, 0.25], ["As", "2b", 0, 0, 0.5], ["As", "2d", 0, 0.5, 0.75], ["O", "8i", 0.1842, 0, 0.6769], ["O", "8i", 0.3198, 0, 0.0698]], "relaxed_in": "r²SCAN", "starting_structure": "a calculated one, made by putting other elements into a structure from the Materials Project or the Crystallography Open Database and relaxing it with the learned potential PET-OMat"}, "values": {"filled_shells": {"Y 4d": {"electrons_per_atom": 1.1, "centre_eV": -2.65, "lower_mark_eV": -5.7, "upper_mark_eV": -0.8}, "In 5s": {"electrons_per_atom": 0.5, "centre_eV": -5.07, "lower_mark_eV": -8.3, "upper_mark_eV": -2.4}, "In 5p": {"electrons_per_atom": 0.7, "centre_eV": -3.57, "lower_mark_eV": -6.6, "upper_mark_eV": -1.4}, "As 4s": {"electrons_per_atom": 0.5, "centre_eV": -8.01, "lower_mark_eV": -8.6, "upper_mark_eV": -6.7}, "As 4p": {"electrons_per_atom": 1.2, "centre_eV": -4.32, "lower_mark_eV": -5.4, "upper_mark_eV": -2.7}, "O 2p": {"electrons_per_atom": 4.9, "centre_eV": -2.01, "lower_mark_eV": -5.4, "upper_mark_eV": -0.4}}, "shares_within_0.3_eV_of_the_valence_band_top_percent": {"O 2p": 98, "the rest": 1}, "shares_within_0.3_eV_of_the_conduction_band_bottom_percent": {"In 5s": 34, "O 2p": 17, "As 4s": 16, "In 5p": 1, "the rest": 32}, "shares_of_the_highest_filled_state_percent": {"O 2p": 99, "the rest": 1}, "shares_of_the_lowest_empty_state_percent": {"In 5s": 34, "As 4s": 16, "O 2p": 14, "the rest": 35}}, "ground_state": {"method": "r²SCAN", "program": "our DFT code", "energy_above_hull_meV_per_atom": 27, "magnetic_order": "none"}, "run_times": {"this_property": ["Our DFT code, r²SCAN single point with density of states (12 atoms, 6×6×6 k-mesh, 12×12×12 k-mesh for the density of states): 18 s on 16 vCPUs (AMD EPYC)."]}}